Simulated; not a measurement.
{"formula": "Ca2Mn2O2SeS", "space_group": "Cm", "property": "magnetocrystalline anisotropy and orbital moments", "method": {"name": "r²SCAN with spin–orbit coupling, in the projected form, by second variation, without the spins' canting", "program": "dft", "known_error": "On insulators with first-row d³ or high-spin d⁵ ions in our tests, it missed the measured anisotropy by up to 0.35 meV per magnetic atom. On eight of those in the DFT code, second variation missed by up to 0.13 meV, which was half of that crystal's measured value, and gave the wrong sign for one with a tiny anisotropy. r²SCAN has no unique form for spins that can tilt. On 60 random magnets with small cells, in the DFT code but with older PAW data and coarser k-meshes, the spin–orbit part in its multicollinear form, which we trust less, differed from the projected form's by a median of 21%, and had the other sign for 6."}, "notes": ["The anisotropy is for 0 K, and includes the dipolar energy. We haven't tested the orbital moments against measurements.", "The remaining notes are on the crystal's structure and ground state.", "r²SCAN can choose the wrong magnetic order, or give one to a crystal that really has none."], "caution": "The crystal's structure or ground state is in some doubt; see the notes after the results.", "structure": {"cell": {"a": 13.447, "b": 3.821, "c": 5.857, "beta": 89.86}, "sites": [["Ca", "2a", 0, 0, 0], ["Ca", "2a", 0.3273, 0, 0.4977], ["Mn", "2a", 0.6029, 0, 0.596], ["Mn", "2a", 0.711, 0, 0.115], ["O", "2a", 0.5892, 0, 0.9367], ["O", "2a", 0.7339, 0, 0.4481], ["Se", "2a", 0.3263, 0, 0.9927], ["S", "2a", -0.0029, 0, 0.4937]], "relaxed_in": "r²SCAN", "starting_structure": "a calculated one from the Open Quantum Materials Database"}, "values": {"anisotropy_constant_MJ_per_m3": 0.09, "anisotropy_energy_meV_per_magnetic_atom": 0.042, "easy_axis": "[0.18 0.01 1]", "hard_axis": "[−0.01 1 0]", "direction_is_clear_of_the_known_error": false, "orbital_moments_μB": {"spins along [0.18 0.01 1]": {"Mn1": 0.003, "Mn2": 0.01}, "spins along [1 0.08 −0.94]": {"Mn1": 0.003, "Mn2": 0.005}}}, "ground_state": {"method": "r²SCAN", "program": "dft", "energy_above_hull_meV_per_atom": 0, "magnetic_order": "antiferromagnetic"}, "notes_on_the_results": {"notes": ["In the calculated order, spins are opposed in all of the Mn1–Mn2 pairs at 3.17 Å and in all at 3.37 Å. An element's sites are numbered as they come in the structure. The real crystal's pattern can be another.", "Spin–orbit coupling is added to the collinear state by second variation. In r²SCAN the spin moments within atomic spheres are Mn1 ±3.75, Mn2 ±3.71 μB. Without spin–orbit coupling, and on a rough k-mesh, the gap is about 2.4 eV.", "The easiest direction comes out as [0.18 0.01 1]. Spins along [1 0.08 −0.94] cost 0.042 meV per magnetic atom more, and along [−0.01 1 0], the hardest, 0.054. The barrier between the first two is K = 0.090 MJ/m³, to within about 0.001 from the k-points and their smearing. K is less than semilocal functionals usually miss by in an insulator, so which direction is easier isn't settled. The order has less symmetry than the crystal, and this is for the domain whose spins are reversed by the shortest step along [110] and kept by that along [1 −1 0].", "In meV per magnetic atom, the energy along [1 0.08 −0.94] less that along [0.18 0.01 1] is made of +0.061 from spin–orbit coupling in second variation and −0.018 from the dipolar fields between the atoms (without a sample's shape). Half the change in each element's spin–orbit energy is Ca +0.000, Mn +0.031, O −0.003, Se +0.032, S +0.001. That splits what two elements cause together equally between them, and would add up to the first part if second order were exact.", "Orbital moments are means over a site's atoms, projected on orthogonalised (Löwdin) atomic orbitals, in second variation, and positive where parallel to the atom's spin.", "The dipolar part is summed over the spin density of the run without spin–orbit coupling. It leaves out each atom's field on itself, taking an atom to be all the points that lie nearest to it. With touching spheres as the atoms, it would be −0.023 meV per magnetic atom, in place of −0.018.", "In its projected form, r²SCAN sees the spin density only along the direction that is being tested, so a tilt of the spins away from that direction has no exchange field. Symmetry lets the spins cant when they lie along some of these directions. The projected form leaves out the energy of that canting, which can exceed the whole anisotropy, and reverse its sign. Second variation in the multicollinear form, which includes canting but can also give an ion a false anisotropy, above all one of spin ½, would make the whole energy along [1 0.08 −0.94] less that along [0.18 0.01 1] +0.041 meV per magnetic atom, in place of +0.042.", "The finest k-mesh has 288 points, with a smearing of 0.05 eV. The directions are compared by their free energies at that smearing. The PAW data and the cutoff, of 594 eV, are the defaults of the DFT code.", "The remaining notes are on the crystal's structure and ground state.", "Without a U, the gap in r²SCAN of a compound with moments on an open d shell can be several times too narrow."]}, "run_times": {"this_property": ["r²SCAN single point (16 atoms, 36 k-points, spin-polarised): 72 s on 4 vCPUs (Intel Xeon).", "NumPy and SciPy, dipolar sum over the spin density: 10 s on 4 vCPUs (Intel Xeon).", "r²SCAN single point with force-theorem magnetic anisotropy, continued from the converged state, 2 runs (16 atoms, 36 k-points, 288-point k-mesh for the non-self-consistent bands, spin-polarised): 7.5 to 9.0 min each on 4 vCPUs (Intel Xeon).", "Together these used 71 vCPU-minutes."]}}